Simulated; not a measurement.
{"formula": "ScCrO3", "space_group": "Pnma", "property": "core-level binding energy in X-ray photoemission", "of": {"line": "O 1s"}, "method": {"name": "HSE06 without the valence electrons' spin–orbit coupling, with a core electron taken out of one atom in a supercell of 80 atoms, and the valence electrons relaxed (ΔSCF)", "program": "dft", "known_error": "In our tests without moments, this calculation in HSE06 missed 25 measured lines of B to Ti by 0.45 eV on average, mostly on the low side."}, "notes": ["The spins were started in the crystal's antiferromagnetic order, but without its U.", "Counted from the valence band's top, an energy tells as much of that top as of the atom's charge, and a spectrum that is counted from the Fermi level would lie higher.", "The sites of O are numbered as the structure lists them, and a value without a site is the mean over its atoms.", "The energies are the calculation's own, with no measured line to set their scale. In the supercell, the DFT code's search for a lower state of the electrons was off. Satellites, vibrations and surfaces are left out.", "The remaining notes are on the crystal's structure and ground state.", "In our tests on oxides, the gap in r²SCAN with a U missed measured ones by 0.5 eV on average, and was about as often too wide as too narrow.", "r²SCAN+U can choose the wrong magnetic order, or give one to a crystal that really has none."], "structure": {"cell": {"a": 5.359, "b": 7.403, "c": 5.026}, "sites": [["Sc", "4c", 0.0718, 0.25, 0.4748], ["Cr", "4a", 0, 0, 0], ["O", "4c", 0.4395, 0.25, 0.6388], ["O", "8d", 0.1911, 0.5701, 0.6847]], "relaxed_in": "r²SCAN+U (U = 1 eV on Cr)", "starting_structure": "a calculated one from the Materials Project"}, "values": {"binding_energy_from_the_valence_band_top_eV": 527.33, "binding_energy_from_the_valence_band_top_by_site_eV": {"O1": 527.31, "O2": 527.33}, "counted_from": "the valence band's top"}, "ground_state": {"method": "r²SCAN+U", "program": "dft", "energy_above_hull_meV_per_atom": 23, "magnetic_order": "antiferromagnetic"}, "notes_on_the_results": {"notes": ["The same calculation in plain r²SCAN gives a mean of 529.30 eV. Part of that difference is the core's own, and alike in all of the element's crystals.", "The hole leaves the supercell charged. The DFT code adds 0.38 eV for its periodic images, with the electrons' permittivity of 5.8 to 6.1 that it gives in PBEsol+U."]}, "run_times": {"this_property": ["HSE06 single point (20 atoms, 32 k-points, spin-polarised): 42 s on 16 vCPUs (AMD EPYC).", "PBEsol+U DFPT permittivity and Born charges with their ground state (20 atoms, 96 k-points, further k-points of its own for the field's response, spin-polarised): 54 s on 16 vCPUs (AMD EPYC).", "pydefect, image-charge correction: 2 s on 4 vCPUs (AMD EPYC).", "HSE06 ΔSCF core-level binding energy from a ground state and a core-hole run, 2 runs (80 atoms, 8 k-points, spin-polarised): 36 to 52 min each on 32 vCPUs (AMD EPYC).", "r²SCAN+U single point (20 atoms, 32 k-points, spin-polarised): 16 s on 4 vCPUs (AMD EPYC).", "r²SCAN single point (20 atoms, 32 k-points, spin-polarised): 13 s on 4 vCPUs (AMD EPYC).", "r²SCAN ΔSCF core-level binding energy from a ground state and a core-hole run, 2 runs (80 atoms, 8 k-points, spin-polarised): 2.0 to 3.0 min each on 16 vCPUs (AMD EPYC).", "Together these used 49 vCPU-hours."]}}